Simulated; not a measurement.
{"material": "P4/mmm TaRu(110) on P4₂/nmc Nb₄O₅(101)", "family": "joints between two conductors", "design": {"substrate": "Nb4O5", "film": "TaRu", "fit": 1}, "method": "One abrupt interface between two stoichiometric slabs in vacuum, at 0 K, with the film strained to the substrate. Indices are on the axes of each space group's standard setting. Each crystal was relaxed beforehand in r²SCAN+rVV10 in VASP. The learned potential PET-MAD ranked its faces and endings, and with D3 chose the arrangement, and but for magnetic metals and some other magnets set the film's thinning and inner displacements and each slab's far face, which DFT holds as they are. r²SCAN+rVV10 in our DFT code (PAW, 480 eV, dipole correction) relaxed up to 6 Å on each side of the interface, and the same atoms of each slab alone, for up to three pairs of endings. The values are those of the pair with the highest work of separation less the cost of its two cuts, which is the potential's less what the bare slabs gain in DFT.", "check_against_measurements": {"summary": "The works were compared with published values for 30 pairs. The 6 pairs of solid elements, whose values rest on estimated surface energies, were 0.27 J/m² off (root mean square), but the 24 of a metal on a carbide, nitride or boride, mostly measured as liquid drops and then raised by 28% (the median by which the solid metals' calculated surface energies exceed their liquids' measured surface tensions), were 1.3 J/m² too high on average, and their differences hardly beat predicting none (1.15 against 1.26 J/m²). The work functions of 41 faces, nearly all of elements, were 0.31 eV off, and 0.11 eV too low on average. Works between other compounds, and the distance, are unchecked. About a fifth of the library was added after this comparison: most of its magnets, ordered alloys and semimetals, every crystal of over 24 atoms, and those with Pr, Nd or a noble gas.", "properties": {"work of separation": {"bar": "missed, with an error in a change of 1.18 J/m², against a bar of 0.45 and 1.44 for predicting no change", "least_change_taken_as_resolved": "1.45 J/m²"}, "contact potential": {"bar": "missed, with an error in a change of 0.41 eV, against a bar of 0.30 and 0.82 for predicting no change", "least_change_taken_as_resolved": "0.45 eV"}}}, "warnings": ["Nothing tests how far the two crystals would react in time, or whether this interface could be grown. Other faces, endings or oxygen contents can give very different values."], "substrate": {"formula": "Nb4O5", "space_group": "P4_2/nmc", "lattice_lengths_A": [6.645, 6.645, 4.8], "face": "(101)", "cells_in_the_ending": 1, "outer_planes_before_relaxing": "Nb, O₄ at 0.8 Å, Nb₂ at 1.1 Å, Nb at 1.6 Å (the cut goes through a plane of Nb₂, and leaves it partly filled, with Nb)", "on_the_relaxed_bare_face": "each element's outermost atom lies at a depth of 0.0 Å for Nb and 0.4 Å for O", "bare_work_function_eV": 3.31}, "film": {"formula": "TaRu", "space_group": "P4/mmm", "lattice_lengths_A": [3.042, 3.042, 3.378], "face": "(110)", "cells_in_the_ending": 1, "outer_planes_before_relaxing": "TaRu, TaRu at 2.2 Å", "on_the_relaxed_bare_face": "each element's outermost atom lies at a depth of 0.0 Å for Ta and 0.3 Å for Ru", "note": "The lattice lengths are the unstrained crystal's, and the bare levels the strained film's.", "bare_work_function_eV": 4.72}, "fit": "4 cells of TaRu(110) on 1 of Nb₄O₅(101), with [001] along [010], in 54.5 Å² and 102 atoms; the film is strained by −1.7% and −4.7% in the plane and +4.2% along its normal", "values": {"work_of_separation_J_per_m2": 3.61, "shortest_distance_across_A": 1.97, "contact_potential_eV": 1.41}, "standard_errors": {}, "definitions": {"work_of_separation_J_per_m2": "The energy to part the interface into two relaxed slabs, with the film still strained.", "shortest_distance_across_A": "The shortest distance between an atom of the substrate and one of the film.", "contact_potential_eV": "The film's work function less the substrate's, on the bare faces that join."}, "search": ["the learned potential PET-MAD, with D3's dispersion, relaxed 32 placings of 2 pairs of endings, and has a work of separation of 3.84 J/m² for this one", "Nb₄O₅ ends, before relaxing and in one cell of its face, in Nb, O₄ at 0.8 Å, Nb₂ at 1.1 Å, Nb at 1.6 Å (the cut goes through a plane of Nb₂, and leaves it partly filled, with Nb)", "TaRu ends, before relaxing and in one cell of its face, in TaRu, TaRu at 2.2 Å"], "other_endings": ["in the same DFT with Nb₄O₅ ending in O, Nb at 0.4 Å, Nb₂ at 0.8 Å, O₄ at 1.1 Å (the cut goes through a plane of O₂, and leaves it partly filled, with O), which ranks 0.38 J/m² behind: contact potential +0.65 eV and work of separation 3.03 J/m², with a bare work function of 4.07 eV for Nb₄O₅ and Ta–O nearest across (its joined cell's furthest atom, of O, moved 0.70 Å; less sure, for a rearranged bare slab)"], "bonding": "shortest distance across 1.97 Å (Ta–O, the film's atom first); contacts within 1.17 times their covalent radii and 0.7 Å of both atoms' shortest: Ta–O 7.3 per nm² at 1.97–2.04 Å, Ta–Nb 3.7 per nm² at 2.70–2.73 Å, Ru–Nb 12.9 per nm² at 2.80–3.27 Å", "structure": {"cell_A": [[6.645, 0.0, 0.0], [0.0, 8.197, 0.0], [0.0, 0.0, 38.4]], "symbols": "Nb O O O O Nb Nb Nb O O Nb Nb Nb O O O O Nb Nb O O O O Nb Nb Nb O O Nb Nb Nb O O O O Nb Nb O O O O Nb Nb Nb O O Nb Nb Nb O O O O Nb Ta Ru Ta Ru Ta Ru Ta Ru Ta Ru Ta Ru Ta Ru Ta Ru Ta Ru Ta Ru Ta Ru Ta Ru Ta Ru Ta Ru Ta Ru Ta Ru Ta Ru Ta Ru Ta Ru Ta Ru Ta Ru Ta Ru Ta Ru Ta Ru", "substrate_atoms": 54, "positions_from_the_learned_potential_A": [[3.33, 3.7, 7.16], [4.91, 2.72, 7.56], [5.12, 6.93, 7.66], [1.53, 6.92, 7.66], [1.74, 2.72, 7.56], [1.3, 0.68, 8.15], [5.35, 0.68, 8.15], [3.33, 6.14, 8.39], [0.0, 4.32, 8.97], [3.33, 0.4, 8.52], [0.0, 6.44, 9.03], [1.86, 3.69, 9.49], [4.79, 3.69, 9.5], [5.22, 1.73, 9.94], [4.71, 5.79, 9.88], [1.94, 5.8, 9.87], [1.43, 1.73, 9.94], [0.0, 0.4, 10.72], [3.32, 1.17, 10.74], [4.74, 8.07, 11.53], [5.21, 3.99, 11.54], [1.44, 3.98, 11.54], [1.91, 8.07, 11.54], [1.37, 6.09, 11.86], [5.28, 6.09, 11.86], [3.32, 3.33, 12.3], [0.0, 1.41, 12.66], [3.32, 5.5, 12.66], [0.0, 3.58, 12.98], [1.95, 0.81, 13.47], [4.69, 0.81, 13.47], [5.23, 7.04, 13.77], [4.76, 2.92, 13.75], [1.88, 2.92, 13.75], [1.42, 7.03, 13.77], [6.64, 5.77, 14.59], [3.33, 6.54, 14.62], [4.73, 5.28, 15.46], [5.25, 1.14, 15.47], [1.38, 1.13, 15.47], [1.92, 5.26, 15.44], [1.52, 3.28, 15.74], [5.12, 3.28, 15.74], [3.31, 0.48, 16.23], [6.63, 7.06, 16.4], [3.32, 2.56, 16.25], [6.64, 0.95, 16.99], [1.71, 6.24, 17.32], [4.93, 6.25, 17.37], [4.66, 4.18, 17.71], [4.78, 0.19, 17.73], [1.85, 0.14, 17.73], [1.96, 4.23, 17.76], [0.0, 3.68, 17.86], [1.64, 2.15, 31.24], [3.3, 0.1, 30.97], [1.63, 4.2, 28.93], [3.29, 2.15, 28.82], [1.63, 2.15, 26.63], [3.29, 4.2, 26.65], [1.61, 4.39, 24.38], [3.1, 2.15, 24.41], [1.62, 1.96, 22.13], [3.09, 4.24, 22.24], [1.76, 4.37, 19.83], [3.19, 2.13, 20.21], [1.64, 6.25, 31.24], [3.3, 4.2, 30.97], [1.63, 0.1, 28.93], [3.29, 6.25, 28.82], [1.63, 6.25, 26.63], [3.29, 0.11, 26.65], [1.64, 8.1, 24.38], [3.49, 6.25, 24.44], [1.61, 6.43, 22.11], [3.49, 0.06, 22.22], [1.61, 8.18, 19.7], [3.42, 6.31, 20.02], [4.96, 2.15, 31.24], [6.63, 0.1, 30.97], [4.95, 4.2, 28.93], [6.61, 2.15, 28.82], [4.96, 2.15, 26.63], [6.62, 4.2, 26.65], [4.95, 4.0, 24.38], [0.16, 2.15, 24.4], [4.97, 2.29, 22.07], [0.15, 4.19, 22.14], [4.75, 4.12, 19.72], [0.09, 2.1, 19.99], [4.96, 6.25, 31.24], [6.63, 4.2, 30.97], [4.95, 0.1, 28.93], [6.61, 6.25, 28.82], [4.96, 6.25, 26.63], [6.62, 0.11, 26.65], [4.96, 0.28, 24.38], [6.42, 6.24, 24.4], [4.97, 6.07, 22.14], [6.42, 0.07, 22.15], [4.96, 0.2, 19.71], [6.46, 6.2, 19.9]], "relaxed_positions_A": [[3.33, 3.7, 7.16], [4.91, 2.72, 7.56], [5.12, 6.93, 7.66], [1.53, 6.92, 7.66], [1.74, 2.72, 7.56], [1.3, 0.68, 8.15], [5.35, 0.68, 8.15], [3.33, 6.14, 8.39], [0.0, 4.32, 8.97], [3.33, 0.4, 8.52], [0.0, 6.44, 9.03], [1.86, 3.69, 9.49], [4.79, 3.69, 9.5], [5.22, 1.73, 9.94], [4.71, 5.79, 9.88], [1.94, 5.8, 9.87], [1.43, 1.73, 9.94], [0.0, 0.4, 10.72], [3.32, 1.17, 10.74], [4.74, 8.07, 11.53], [5.21, 3.99, 11.54], [1.44, 3.98, 11.54], [1.91, 8.07, 11.54], [1.37, 6.09, 11.86], [5.28, 6.09, 11.86], [3.32, 3.33, 12.3], [0.0, 1.41, 12.66], [3.32, 5.5, 12.66], [0.0, 3.59, 13.01], [1.96, 0.82, 13.45], [4.69, 0.83, 13.45], [5.22, 7.05, 13.78], [4.76, 2.93, 13.73], [1.88, 2.93, 13.73], [1.43, 7.05, 13.78], [6.65, 5.79, 14.58], [3.33, 6.57, 14.66], [4.74, 5.3, 15.46], [5.24, 1.14, 15.46], [1.41, 1.14, 15.46], [1.92, 5.29, 15.46], [1.52, 3.29, 15.72], [5.13, 3.29, 15.72], [3.33, 0.5, 16.27], [6.64, 7.1, 16.39], [3.32, 2.6, 16.18], [6.65, 1.05, 16.95], [1.63, 6.24, 17.33], [5.02, 6.25, 17.36], [4.66, 4.28, 17.75], [4.82, 0.17, 17.74], [1.84, 0.14, 17.73], [1.99, 4.29, 17.78], [0.0, 3.72, 17.8], [1.67, 2.16, 31.27], [3.33, 0.11, 31.0], [1.66, 4.21, 28.96], [3.32, 2.16, 28.85], [1.66, 2.16, 26.66], [3.32, 4.21, 26.68], [1.64, 4.34, 24.43], [3.17, 2.16, 24.44], [1.66, 2.02, 22.19], [3.19, 4.24, 22.27], [1.79, 4.2, 19.81], [3.3, 2.15, 20.26], [1.67, 6.26, 31.27], [3.33, 4.21, 31.0], [1.66, 0.11, 28.96], [3.32, 6.25, 28.85], [1.66, 6.25, 26.66], [3.32, 0.11, 26.68], [1.66, 8.16, 24.43], [3.49, 6.26, 24.44], [1.64, 6.37, 22.17], [3.47, 0.06, 22.24], [1.67, 8.31, 19.7], [3.35, 6.31, 20.05], [4.99, 2.16, 31.27], [6.65, 0.11, 31.0], [4.98, 4.21, 28.96], [6.64, 2.16, 28.85], [4.98, 2.16, 26.66], [6.64, 4.21, 26.68], [4.98, 4.08, 24.43], [0.15, 2.15, 24.42], [5.01, 2.24, 22.17], [0.14, 4.18, 22.15], [4.82, 4.14, 19.75], [0.06, 2.06, 20.07], [4.99, 6.26, 31.27], [6.65, 4.21, 31.0], [4.98, 0.11, 28.96], [6.64, 6.25, 28.85], [4.98, 6.25, 26.66], [6.64, 0.11, 26.68], [4.99, 0.23, 24.43], [6.47, 6.25, 24.42], [5.0, 6.13, 22.15], [6.5, 0.06, 22.17], [4.97, 0.16, 19.74], [6.62, 6.19, 19.93]], "largest_force_eV_per_A": 0.058}, "run_times": ["structure search with the learned potential PET-MAD and D3 (102 atoms): 145 s on 16 vCPUs (Intel Xeon).", "r²SCAN+rVV10 relaxation of a slab in our DFT code, 5 runs (48 to 102 atoms): 140 to 820 s each on 16 vCPUs (Intel Xeon).", "r²SCAN+rVV10 single point of a slab in our DFT code, 5 runs (48 to 102 atoms): 75 to 466 s each on 16 vCPUs (Intel Xeon)."]}